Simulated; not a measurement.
{"formula": "LaRh3P", "space_group": "I4mm", "property": "relaxed structure and formation energy", "method": {"name": "r²SCAN", "program": "dft", "known_error": "On compounds other than oxides and halides in our tests, it missed measured formation enthalpies by 0.06 eV per atom and volumes by 1.6% on average. Its competing phases and elements may have used any of our builds. Put on one zero, their energies agreed within 0.13 meV per atom in nine of ten, but about one magnetic run in fifty ended in another state."}, "notes": ["A learned potential took the relaxation's first steps, and DFT finished it. No distortion of lower symmetry was looked for, except any that an order of spins or orbitals brings, so the crystal may be unstable against one.", "The hull is built from a list of measured and predicted phases of these elements, in the same method. Most of those were relaxed by a learned potential and then loosely by DFT, which in a few left the potential's cell as it was.", "In our tests the cohesive energies of 22 transition metals missed by 0.4 eV per atom on average, and a compound carries its elements' errors in proportion.", "The states at the Fermi level are averaged over about 0.1 eV.", "A label such as Rh1 counts that element's sites, in the structure's order.", "The formation energy is relative to double hcp La, fcc Rh and black P (measured enthalpies usually start from red P or else from white P, which lies higher).", "Our list of phases has no other structure of this formula, so none was compared."], "values": {"formation_energy_eV_per_atom": -0.977, "energy_above_hull_meV_per_atom": 0, "cohesive_energy_eV_per_atom": 5.71, "band_gap_eV": 0.0, "states_at_fermi_level_per_eV_per_atom": 0.5, "unenhanced_sommerfeld_coefficient_mJ_per_K2_per_mol_of_atoms": 1.19, "density_g_per_cm3": 9.18, "volume_Å3_per_atom": 17.31, "magnetic_order": "none", "dimensions_of_bonding": 3, "is_polar": true, "nearest_neighbours_Å": {"Rh–P": 2.24, "La–Rh": 2.98}, "neighbours": {"La": "12 Rh (4 at 2.98, 4 at 3.29 and 4 at 3.32 Å) and 4 P at 3.26 Å [1 more P at 3.69 Å]", "Rh1": "1 P at 2.24 Å, 4 Rh at 2.78 Å and 4 La at 2.98 Å", "Rh2": "2 P at 2.31 Å (124° apart), 6 Rh (2 at 2.78 and 4 at 2.89 Å) and 4 La (2 at 3.29 and 2 at 3.32 Å)", "P": "5 Rh (1 at 2.24 and 4 at 2.31 Å) and 4 La at 3.26 Å"}, "lowest_mixture_of_other_formulas": [{"formula": "La3Rh7P2", "space_group": "Cmmm", "share_of_atoms": 0.6, "formation_energy_eV_per_atom": -0.992, "structure_is_by_analogy": true}, {"formula": "LaRh5P2", "space_group": "Immm", "share_of_atoms": 0.4, "formation_energy_eV_per_atom": -0.927, "structure_is_from": "Alexandria"}], "energy_above_that_mixture_meV_per_atom": -11}, "structure": {"cell": {"a": 4.081, "c": 10.392}, "sites": [["La", "2a", 0, 0, 0], ["Rh", "2a", 0, 0, 0.4297], ["Rh", "4b", 0, 0.5, 0.2485], ["P", "2a", 0, 0, 0.6452]], "relaxed_in": "r²SCAN", "before_relaxation": {"source": "a calculated one from the Alexandria database", "space_group": "I4mm", "cell": {"a": 4.112, "c": 10.417}, "sites": [["La", "2a", 0, 0, 0], ["Rh", "2a", 0, 0, 0.4291], ["Rh", "4b", 0, 0.5, 0.2483], ["P", "2a", 0, 0, 0.6448]]}}, "notes_on_the_results": {"notes": ["Through its 4 P, La shares edges with 4 La, and corners with 4 La (La–P–La 125°). That count leaves out Rh.", "The relaxed crystal is itself among the listed phases, one from Alexandria.", "No lower state came from starting with parallel spins."]}, "run_times": {"relaxation_and_ground_state": ["The learned potential PET-MAD, first guess at the structure, which DFT may not use (5 atoms): 13 s on 4 vCPUs (AMD EPYC).", "r²SCAN single point, 5 runs (5 atoms): from 9 s (400 k-points, light settings) to 14 s (400 k-points, spin-polarised, light settings) on 4 vCPUs (AMD EPYC), summing to 56 s.", "r²SCAN relaxation (5 atoms, 512 k-points, 5 steps): 16 s on 4 vCPUs (AMD EPYC).", "r²SCAN single point with band energies (5 atoms, 512 k-points, bands at 210 k-points): 21 s on 4 vCPUs (AMD EPYC).", "Together these used 7.1 vCPU-minutes."]}}